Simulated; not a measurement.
{"formula": "YPd6P4", "space_group": "P-6m2", "property": "electric field gradients and quadrupole couplings", "method": {"name": "r²SCAN", "program": "dft", "known_error": "In our tests on 74 crystals, 83 quadrupole couplings of various elements lay typically 10% from the measured ones, and within 25% four times in five, though small ones can be far off."}, "notes": ["The gradients are for atoms at rest. Vzz is the tensor's principal value of largest size. A site's number counts its element's sites in the structure's order."], "caution": "Some of these results are doubtful; see the notes after them.", "structure": {"cell": {"a": 7.157, "c": 3.839}, "sites": [["Y", "1a", 0, 0, 0], ["Pd", "3j", 0.5353, 0.4647, 0], ["Pd", "3k", 0.1948, 0.8052, 0.5], ["P", "1c", "1/3", "2/3", 0], ["P", "3k", 0.8157, 0.1843, 0.5]], "relaxed_in": "r²SCAN", "starting_structure": "a calculated one from the Alexandria database"}, "values": {"sites": {"Y": {"Vzz_1e21_V_per_m2": -3.75, "asymmetry": 0.0}, "Pd1": {"Vzz_1e21_V_per_m2": null}, "Pd2": {"Vzz_1e21_V_per_m2": null}, "P1": {"Vzz_1e21_V_per_m2": -0.53, "asymmetry": 0.0, "Vzz_axis": "along c"}, "P2": {"Vzz_1e21_V_per_m2": 0.8, "asymmetry": 0.74, "Vzz_axis": "at right angles to c"}}}, "ground_state": {"method": "r²SCAN", "program": "dft", "energy_above_hull_meV_per_atom": 103, "magnetic_order": "none"}, "notes_on_the_results": {"notes": ["In 10²¹ V/m², Vzz comes out as +4.01 (asymmetry 0.59) at Pd1 and −1.78 (asymmetry 0.89) at Pd2. That isn't given as a value, since it's what is left of large parts that cancel, on which our codes have disagreed.", "By Löwdin's projections, P1's p orbital along the axis of Vzz holds 1.28 electrons, and the two across it 1.24 each on average; P2's p orbital along the axis of Vzz holds 1.19 electrons, and the two across it 1.23 each on average. These counts move charge from anions to cations, so they compare only between sites with like neighbours, and to about 0.03 electron. In our tests an imbalance of under 0.2 electron followed the gradient poorly.", "At Y, a coarser mesh of k-points may change the gradient by up to a quarter, or by 0.04 × 10²¹ V/m² where it is small.", "Where the asymmetry is near 1, Vzz's sign and axis say little."]}, "run_times": {"this_property": ["r²SCAN single point with electric field gradients (11 atoms, 1,377 k-points): 13 s on 16 vCPUs (AMD EPYC).", "r²SCAN single point with electric field gradients (11 atoms, 637 k-points): 21 s on 4 vCPUs (AMD EPYC).", "r²SCAN single point (11 atoms, 637 k-points): 28 s on 4 vCPUs (AMD EPYC).", "Together these used 6.7 vCPU-minutes."]}}